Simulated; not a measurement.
{"formula": "GaAlSb2", "space_group": "R3m", "property": "point defect", "of": {"defect": "Si on Al's site"}, "method": {"name": "HSE06 supercell at one k-point, with the atoms held where r²SCAN+rVV10 left them after a search in PBEsol, and corrected for its size", "program": "VASP 6.6.1, with our DFT code for the band gap and the permittivities, and pydefect 0.10.1 for the correction", "known_error": "Twenty donors' levels were 0.13 eV from measured ones on average, but the eight deeper than 0.1 eV were 0.3 off and the worst 1.2."}, "notes": ["Charges from +1 to −3 were calculated, in a supercell of 48 atoms whose images lie 11.5 Å apart. There, at one mean-value k-point, away from Γ, VASP relaxed 17 defect structures with PBEsol, and then, with r²SCAN+rVV10, the best at each charge that the defect held. A relaxation stops, often at its first step in the second functional, once it is predicted to gain under 4 meV more in the first or 8 meV in the second, and that gain is counted. One that runs out of steps may have up to 50 meV left. The size correction (after Kumagai and Oba) uses a static permittivity of 13.6 to 13.8 by axis.", "Only the nearest neighbours are listed, so longer bonds may be left out.", "A shallow level's depth isn't the hybrid's own, since the model takes its mass and permittivity from the study in r²SCAN.", "The remaining notes are on the crystal's structure and ground state.", "Without spin–orbit coupling, a narrow gap in r²SCAN+rVV10 of a compound of Sb, Te, Hg or Tl can be too wide as well as too narrow.", "With spin–orbit coupling a gap in r²SCAN+rVV10 is usually too narrow, so it needn't be nearer the real one than the gap without."], "values": {"host_band_gap_eV": 1.05, "stable_charges": [1, 0], "transition_levels": [{"charges": "+1/0", "above_valence_band_eV": 1.05, "below_conduction_band_eV": 0.0, "kind": "shallow donor"}]}, "structure": {"cell": {"a": 4.338, "c": 21.234}, "sites": [["Ga", "3a", 0, 0, 0], ["Al", "3a", 0, 0, 0.4997], ["Sb", "3a", 0, 0, 0.1246], ["Sb", "3a", 0, 0, 0.6253]], "relaxed_in": "r²SCAN+rVV10", "starting_structure": "a calculated one from the Materials Project"}, "ground_state": {"method": "r²SCAN+rVV10", "program": "our DFT code", "energy_above_hull_meV_per_atom": 3, "magnetic_order": "none"}, "notes_on_the_results": {"notes": ["VASP then ran HSE06 on two of the defect's structures and on the perfect cell, with the atoms held. Those are the states that were stable in r²SCAN or might become so, and the hybrid hasn't tested any other charge. The valence-band top is the perfect cell's highest level, moved by r²SCAN's step from its k-point to the true top, and the gap of 1.0 eV is HSE06's by our DFT code. These values leave out spin–orbit coupling, which narrows the ground state's gap by 0.21 eV.", "As the Fermi level rises through the gap, the defect's charge goes from +1 to 0. (+1/0) is shallow: no deeper state of its electron was found, and a hydrogen-like model with a calculated band mass of 0.09 free-electron masses binds it by under 0.01 eV. No negative state was found to be stable in the gap.", "Counting from the valence-band top, the study from r²SCAN+rVV10's energies, in the same gap, has (+1/0) shallow, under 0.01 eV from the conduction-band bottom by a hydrogen-like model.", "At a charge of +1, it has 4 Sb at 2.62 Å, where Al had 4 Sb at 2.66 Å."]}, "run_times": {"this_property": ["Our DFT code, r²SCAN single point, 2 runs (4 atoms): 5 s (108 k-points) and 8 s (392 k-points) on 4 vCPUs (AMD EPYC).", "Our DFT code, r²SCAN single point with band energies, 4 runs (4 atoms, 196 k-points): from 6 s (bands at 4 k-points) to 12 s (bands at 98 k-points) on 4 vCPUs, summing to 32 s.", "Our DFT code, HSE06 single point with band energies (4 atoms, 108 k-points, bands at 1 k-point): 20 s on 16 vCPUs (AMD EPYC).", "Our DFT code, r²SCAN DFPT Γ-point phonons, permittivity and Born charges with their ground state (4 atoms, 392 k-points, further k-points of its own for the field's response): 2.6 min on 4 vCPUs (Intel Xeon 6975P-C).", "pydefect, finite-size charge corrections, 19 runs: 2 s each on 4 vCPUs, summing to 38 s.", "Its runs, timed or not, include those on the perfect crystal, and the semilocal search for the defect's structures."]}}